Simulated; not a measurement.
{"formula": "Sr3Cr2O8", "space_group": "C2", "property": "magnetic ground state among collinear orders", "method": {"name": "r²SCAN+U (U = 1 eV on Cr)", "program": "dft", "known_error": "On oxides and halides with a U in our tests, it told rightly whether a magnet has a net moment or is an antiferromagnet in 158 of 184, missed measured ordered moments by 0.3 μB on average, and gave an order to 10 of 11 that really have none."}, "notes": ["The moments are spins alone, and a site's is that within a sphere whose radius is about 0.4 of its atom's shortest bond.", "With a U, an order of the d orbitals can distort a crystal far more than it really does."], "caution": "Some of these results are doubtful; see the notes after them.", "values": {"magnetic_order": "ferromagnetic", "kind_of_order_is_decided_in_this_method": true, "net_moment_μB_per_formula_unit": 2.0, "magnetisation_T": 0.13, "site_moments_μB": {"Cr": 0.77}, "list_of_orders": [{"order": "parallel spins", "energy_meV_per_magnetic_atom": 0}, {"order": "spins opposed in none of the Cr–Cr pairs at 3.80 Å and 1/3 at 4.34 Å", "energy_meV_per_magnetic_atom": 1.0}, {"order": "spins opposed in none of the Cr–Cr pairs at 3.80 Å and 2/3 at 4.34 Å", "energy_meV_per_magnetic_atom": 1.6}, {"order": "spins opposed in none of the Cr–Cr pairs at 3.80 Å and all at 4.34 Å", "energy_meV_per_magnetic_atom": 2.0}, {"order": "spins opposed in all of the Cr–Cr pairs at 3.80 Å and none at 4.34 Å", "energy_meV_per_magnetic_atom": 5.6}]}, "measured": ["Measured on Sr3Cr2O8 (monoclinic, orbitally ordered, C2/c): saturation moment per atom 0.1515 μB (single crystal, in a saturating field, 1.5 K, pulsed high-field magnetisation)."], "structure": {"cell": {"a": 9.632, "b": 5.56, "c": 7.44, "beta": 115.4}, "sites": [["Sr", "2a", 0, 0, 0], ["Sr", "4c", 0.203, 0.9638, 0.6097], ["Cr", "4c", 0.0943, 0.4646, 0.783], ["O", "4c", 0.0129, 0.718, 0.2978], ["O", "4c", 0.0219, 0.2218, 0.3136], ["O", "4c", 0.175, 0.4201, 0.0302], ["O", "4c", 0.2312, 0.4673, 0.6955]], "relaxed_in": "r²SCAN+U (U = 1 eV on Cr)", "starting_structure": "a measured one from the Crystallography Open Database"}, "ground_state": {"method": "r²SCAN+U", "program": "dft", "energy_above_hull_meV_per_atom": 0}, "notes_on_the_results": {"notes": ["By their coarse meshes of k-points, the list's energies can be several meV off.", "The crystal's relaxation began in space group R-3m with 13 atoms in the primitive cell, and didn't keep that symmetry.", "This is the lowest state found from 11 collinear starts. The list's distances and energies, per Cr, are from rougher runs with fewer k-points, on the structure relaxed from parallel spins. With the full k-points, and relaxed only where that promised a gain, the best other state lies 1.1 meV per Cr higher. The list leaves out further states, from +5.9 up.", "The electrons with a U may settle in several states, and this is the lowest that a search found in this cell. The orbitals with a U have less symmetry than the starting structure, and the atoms were free to follow. A run that starts from free atoms' orbitals, with high parallel spins, ends instead in a metal. Before DFT's relaxation, which may have begun from a structure that a learned potential had relaxed, that lies 12 meV per atom above the lowest state that a search of the orbitals finds.", "In our tests on oxides of tetravalent or pentavalent Cr, so narrow a gap in r²SCAN with a U was typically a quarter of HSE06's. So it may be several times too narrow, though the only one that we could set against measurement was too wide."]}}